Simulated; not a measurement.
{"formula": "AcCl3", "space_group": "P6_3/m", "property": "point defect", "of": {"defect": "Sr on Ac's site"}, "method": {"name": "r²SCAN+rVV10 supercell at one k-point, searched from several starting structures in PBEsol, corrected for its size, and set against HSE06's band edges", "program": "VASP 6.6.1, with our DFT code for the band edges and the permittivity, and pydefect 0.10.1 for the correction", "known_error": "Twenty-four acceptors' levels were 0.26 eV from measured ones on average, and mostly too deep, and localised holes were up to 0.8 eV too deep; formation energies were 0.5 eV off for Schottky and Frenkel pairs, nearly all in halides, and a like calculation of neutral oxygen vacancies was 0.8 eV off."}, "notes": ["Charges from +3 to −1 were calculated, in a supercell of 48 atoms whose images lie 11.9 Å apart. There, at one mean-value k-point, away from Γ, VASP relaxed 15 defect structures with PBEsol, and then, with r²SCAN+rVV10, the best at each charge that the defect held. A relaxation stops, often at its first step in the second functional, once it is predicted to gain under 4 meV more in the first or 8 meV in the second, and that gain is counted. One that runs out of steps may have up to 50 meV left. The size correction (after Kumagai and Oba) uses a static permittivity of 7.0 to 9.3 by axis.", "The remaining notes are on the crystal's structure and ground state.", "The gap of a halide in r²SCAN+rVV10 is typically 25 to 35% too narrow, by our tests."], "caution": "Some of these results are doubtful; see the notes after them.", "values": {"host_band_gap_eV": 6.37, "stable_charges": [0, -1], "further_charges_may_be_stable": true, "transition_levels": [{"charges": "0/-1", "above_valence_band_eV": 1.41, "below_conduction_band_eV": 4.96, "kind": "hole localised at the defect"}], "formation_energy_with_fermi_level_at_valence_band_top_eV": {"+1": 1.75, "0": 1.5, "-1": 2.91}, "formation_energy_with_fermi_level_in_mid_gap_eV": -0.27, "growth_for_these_energies": {"favours_the_defect": "most", "chemical_potentials_from_elements_at_0_K_eV": {"Sr": -6.37, "Ac": -8.25}, "in_equilibrium_with": ["Cl₂ gas at 1000 K and 1 bar", "solid SrCl₂ from the Materials Project"]}, "unpaired_electrons": {"0": 1, "-1": 0}, "capture_of_a_carrier": {"charge_before": 0, "captures": "electron", "zero_phonon_line_eV": 4.96, "relaxation_energy_eV": 1.74, "mean_phonon_energy_meV": 25, "huang_rhys_factor": 69.7, "classical_barrier_to_nonradiative_capture_eV": 1.49, "emission_peak_if_radiative_eV": 3.22, "emission_width_at_300_K_eV": 0.73}}, "structure": {"cell": {"a": 7.615, "c": 4.553}, "sites": [["Ac", "2c", "1/3", "2/3", 0.25], ["Cl", "6h", 0.3861, 0.0867, 0.25]], "relaxed_in": "r²SCAN+rVV10", "starting_structure": "a measured one from the Crystallography Open Database"}, "ground_state": {"method": "r²SCAN+rVV10", "program": "our DFT code", "energy_above_hull_meV_per_atom": 0, "magnetic_order": "none"}, "notes_on_the_results": {"notes": ["Aligned by the mean electrostatic potential, HSE06's valence-band top lies 0.57 eV below r²SCAN+rVV10's, and its conduction-band bottom 0.22 eV above r²SCAN+rVV10's, whose gap is 5.58 eV with the supercell's settings. These values leave out spin–orbit coupling, which narrows the ground state's gap by 0.05 eV. Unless it is said below, a deep level stays put while those edges move, so its depth changes by that edge's shift.", "At the level (0/−1) the hole is localised on a pair of Cl that were 3.51 Å apart. Its energy is taken from the orbital that it empties, in the distorted cell with that orbital filled, since r²SCAN would spread it out, and moves with the valence-band top from r²SCAN to HSE06. It isn't known whether the defect can turn positive, since no starting structure put a second hole into the first one's distortion.", "At a charge of −1, it has 9 Cl at 3.04 to 3.08 Å, where Ac had 9 Cl at 3.02 to 3.04 Å. At a charge of 0 the defect has the localised hole. It is shared by two Cl, which close from 3.51 to 2.72 Å and hold 48% of its orbital each.", "At a charge of +1 it or the atoms near it can rearrange, but the best such structure that was found misses being stable by 0.25 eV where it comes nearest: it has 8 Cl at 2.82 to 3.22 Å, where Ac had 9 Cl at 3.02 to 3.04 Å (of which 1 Cl is now 3.49 Å away), and lies 0.7 Å off the site, and 2 Cl atoms have moved 0.8 to 1.0 Å off their sites, and two Cl have formed a bond of 2.03 Å.", "At a charge of 0 the defect can capture an electron from the conduction-band bottom, which frees 4.96 eV. The atoms then move, by 7.2 amu^½ Å in mass-weighted distance, and give 1.74 eV to phonons, so the emission peaks at 3.22 eV. Of that relaxation, 0.33 eV is the correction for the cell's size, mostly for the ions' polarisation beyond it. The motion and its forces are only those within the cell. By the forces that set off that motion, the phonons' mean energy is 25 meV, and so the Huang–Rhys factor is 70. That makes the band 0.49 eV wide at half its height in the cold, and 0.73 eV at 300 K. The two states' parabolas cross 1.5 eV up, which is the classical barrier to capture without light. Any error in HSE06's gap passes into these energies. Stiff modes rule the phonons' mean energy, so the Huang–Rhys factor is a lower bound. In our tests in GaN, this method's emission peaks were 0.15 to 0.9 eV too low.", "By this method a hole also traps itself in the perfect crystal, by 0.78 eV, so no more than the rest of its depth binds it to the defect.", "Cl₂ is taken as no richer than at 1000 K and 1 bar, and all else is at 0 K. With the Fermi level less than 3.46 eV below the conduction-band bottom its energy is below zero, so it would form until it had pushed the Fermi level back.", "Only the nearest neighbours are listed, so longer bonds may be left out. HSE06 often makes so wide a gap too narrow, by a few tenths of an eV or, in the widest, by over 2 eV, so levels may lie further from one edge or both than is given, and one just inside the true gap may be missed. The edges' error also passes into the formation energies of charged states, and of those with a shallow or localised carrier.", "The remaining notes are on the crystal's structure and ground state.", "Learned potentials relaxed some other structures of this formula and put them higher, and DFT didn't calculate them, so one may still be lower."]}, "run_times": {"this_property": ["Our DFT code, r²SCAN single point, 2 runs (8 atoms): 4 s (45 k-points) and 9 s (200 k-points) on 4 vCPUs (AMD EPYC).", "Our DFT code, r²SCAN single point with band energies, 3 runs (8 atoms): from 4 s (45 k-points, bands at 11 k-points) to 10 s (112 k-points, bands at 4 k-points) on 4 vCPUs (AMD EPYC), summing to 23 s.", "Our DFT code, HSE06 single point with band energies (8 atoms, 36 k-points, bands at 1 k-point): 40 s on 16 vCPUs (AMD EPYC).", "Our DFT code, r²SCAN DFPT Γ-point phonons, permittivity and Born charges with their ground state (8 atoms, 45 k-points, 96-point k-mesh for the field's response in a reduced basis, 640-point k-mesh for the sum of the electric susceptibility): 2.0 min on 16 vCPUs (AMD EPYC).", "pydefect, finite-size charge corrections, 20 runs: 2 s each on 4 vCPUs (Intel Xeon), summing to 40 s.", "Its runs, timed or not, include those on the perfect crystal, and any on an element, but not those behind its hull of competing phases."]}}